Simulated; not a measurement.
{"film": "amorphous In–Ga–Zn oxide (In:Ga:Zn = 1:3:2)", "defect": "one H in an oxygen vacancy", "method": "Plane-wave PAW DFT in VASP 6.6.1, with the potentials In_d, Ga_d_GW, Zn, O and H, at 450 eV, in a periodic amorphous cell of about 72 metal atoms, made self-consistent at the one k-point (¼, ¼, ¼). Each run begins with a rough one in PBEsol, which in a charged cell gives a BRMIX warning, as it starts from neutral atoms. Every run is a single point at a structure that r²SCAN relaxed in our DFT code, in a cell that a learned potential had quenched. A defect's structure is a minimum from a search about one site. It needn't be the lowest there, nor its charge the stable one. The cell has one defect for about 100 O, and a uniform background cancels any charge. Its O are matched to the perfect film's by the least movement, which also names any vacant site, and a distance from the defect is from the nearest of that site and its H. r²SCAN and LAK are meta-GGAs, and HSE06 is a screened hybrid. A hyperfine coupling, as ESR or ENDOR sees it, is between the cell's one unpaired electron and a nucleus, with the atoms at rest, scalar relativity and no spin–orbit coupling. It has an isotropic (Fermi contact) part and a dipolar one, and its principal values include both. The core's polarisation is included for O, and left out for the metals. The nuclear g-factors are 5.586 for ¹H, −0.758 for ¹⁷O, 1.231 for ¹¹⁵In, 1.344 for ⁶⁹Ga and 0.350 for ⁶⁷Zn, from PySCF's table. An atom's spin is that within its own sphere, so the atoms' spins add up to less than one, and H's small sphere holds only about 37% of a neutral H atom's. The spread is the share of the atoms over which the spin lies, by the participation ratio of their spins' sizes. The pattern's standard deviation is that in field of all the ESR lines together, resolved splittings included, from the couplings of all the cell's In, Ga and H, taken as those isotopes, over all directions, at a g of 2 and in a much greater field. It isn't one line's width, and where one nucleus gives most of it, ESR may see separate lines. In, Ga and Zn count as bonded to O within 2.65, 2.35 and 2.5 Å, and to H within 2.45, 2.2 and 2.25, and H to O within 1.3.", "film's_making": "The film is modelled by 8 cubic, periodic and stoichiometric cells of 168 atoms, with no surface and no hydrogen of their own. A learned potential cooled each from a melt, at 10 K/ps from 1,900 to 700 K, at no pressure. r²SCAN relaxed the cells to zero pressure, though a cube keeps a shear stress of about 1 GPa, and aged them: it put a vacancy (neutral, and +2) or a proton at each O, or a hydride beside each metal atom, relaxed, undid that and relaxed again, and kept any form that was over 0.04 eV lower with no O–O or metal–metal bond. A wider search can still find lower ones. A sputtered or ALD film isn't made so, and its structure may differ.", "known_errors": "Such a form is almost never the stable one, and many sites have none. Of about 2,100, 99% lay over the mean of the two neighbouring charges in HSE06, and a neutral H atom by 1.7 to 3.2 eV. In eight small radicals in r²SCAN, each element's largest principal values were on average within 3% of those of PySCF with all electrons. In another, whose spin lies in a p orbital of O, r²SCAN's isotropic part there was 50% too large, and HSE06's 4%. At a Zn with spin in its d shell, the core's term that is left out can exceed the isotropic coupling. In six defects' cells in r²SCAN, four k-points moved the largest isotropic coupling by at most 3%, though in three the gap closed, so a larger cell, which wasn't tried, might not hold the electron so. LAK's and HSE06's values are at r²SCAN's structure, and would differ at their own. No second code has repeated a film.", "lab_check": "Against the largest principal values at ten nuclei, of interstitial Zn in ZnSe, H in CaF₂, muonium in MgO and the radicals ZnH, GaO and InO, HSE06's median miss was 5%, with eight within 30%, which passes our bars of 15% and three quarters. r²SCAN's was 5%, and LAK's 6%. But the only Ga and In among them, in GaO and InO, were 46 and 68% too small in HSE06, 30 and 44% in r²SCAN, and 10 and 12% in LAK. We found no measured coupling of a vacancy, or in a film.", "series": "Hyperfine couplings: single H atoms in oxygen vacancies in amorphous In–Ga–Zn oxide (In:Ga:Zn = 1:3:2)", "cell": {"name": "cell 4, site 126", "atoms_with_no_defect": "In12 Ga36 Zn24 O96", "side_Å": 12.92, "film's_density_g/cm³": 5.48}, "charge": "0", "hydrogen_is": "H on metal", "metals_about_the_vacant_site_in_the_perfect_film": "InGaZn2", "atoms_within_4_Å_of_the_defect_or_described_below,_by_their_numbers_in_this_cell,_xyz_in_Å": "the vacant site: -0.83 -0.11 0.51; H 167: 0.00 0.00 0.00; Ga 37: -1.39 -0.72 -0.89; Zn 67: 0.76 -0.67 1.29; O 76: -1.73 -1.71 0.77; O 93: -2.32 1.33 -0.05; O 133: -0.68 1.62 2.32; O 90: 1.24 2.08 -0.64; In 10: -0.58 2.50 0.36; Zn 64: -2.87 -0.85 1.99; O 98: -0.32 -2.15 -1.58; O 127: -1.42 0.57 -2.28; O 139: 2.02 -1.89 0.39; Ga 12: 1.48 -2.19 -1.38; O 163: 2.08 0.87 2.00; O 138: 0.51 -1.79 2.85; O 149: -3.07 -1.38 -1.58; Ga 43: 2.65 1.98 0.53; O 158: 2.38 -0.83 -2.24; Zn 51: -1.99 -3.44 -0.10; Ga 23: -3.77 1.92 0.94; O 162: -3.70 0.88 2.46; Zn 55: -2.14 1.32 3.58; Ga 39: 0.89 1.65 3.23; O 84: -2.09 -0.75 3.93; Zn 63: -0.19 -3.45 2.24; In 11: -3.33 1.52 -2.04; Ga 44: -0.29 -1.09 4.33; Zn 71: -2.64 4.24 -0.27; Zn 57: 0.62 4.81 3.01; Ga 17: -5.77 3.88 -1.62; O 119: 0.35 4.29 1.13", "about_this_form": ["In r²SCAN this form's highest filled level lies over the conduction edge or within 0.3 eV of it, so in a larger cell the band may take its electrons."], "electrons": "one more than O²⁻, OH⁻, H⁻ and H₂ need", "spin's_spread": {"r²SCAN": 0.044, "LAK": 0.043, "HSE06": 0.039}, "atom_with_the_most_spin_in_its_sphere": {"r²SCAN": "Zn 71", "LAK": "Zn 71", "HSE06": "Zn 71"}, "nuclei,_which_are_any_H_and_the_atoms_with_the_most_spin_or_contact_density": [{"nucleus": "¹H of atom 167", "neighbours_(and_how_many_O_each_metal_has)": "Zn at 1.64 Å (3 O), Ga at 1.80 Å (4 O); nearest O at 2.51 and 2.56 Å", "spin_in_s,_p_and_d": {"r²SCAN": "0.002 0.000 0.000", "LAK": "0.002 0.000 0.000", "HSE06": "0.002 0.000 0.000"}, "isotropic_coupling_MHz": {"r²SCAN": 8.4, "LAK": 6.5, "HSE06": 6.0}, "principal_values_MHz": {"r²SCAN": [7.1, 7.7, 10.4], "LAK": [5.2, 5.9, 8.5], "HSE06": [4.7, 5.3, 8.2]}}, {"nucleus": "⁶⁷Zn of atom 71", "neighbours": "O at 1.89, 1.97 and 2.01 Å; nearest metal In at 2.77 Å", "from_the_defect_Å": 4.78, "in_the_perfect_film": "O at 1.85, 1.94, 1.97 and 2.04 Å; nearest metal Ga at 2.65 Å", "moved_from_there_Å": 0.31, "spin_in_s,_p_and_d": {"r²SCAN": "0.083 0.063 0.002", "LAK": "0.088 0.068 0.000", "HSE06": "0.085 0.063 0.003"}, "isotropic_coupling_MHz": {"r²SCAN": 384, "LAK": 390, "HSE06": 380}, "principal_values_MHz": {"r²SCAN": [372, 375, 406], "LAK": [377, 380, 414], "HSE06": [368, 370, 403]}}, {"nucleus": "¹¹⁵In of atom 10", "neighbours": "O at 2.12, 2.13, 2.14 and 2.16 Å; nearest metal Zn at 2.77 Å", "from_the_defect_Å": 2.59, "in_the_perfect_film": "O at 2.04, 2.09, 2.09, 2.19 and 2.27 Å; nearest metal Ga at 3.10 Å", "moved_from_there_Å": 0.45, "spin_in_s,_p_and_d": {"r²SCAN": "0.062 0.047 0.014", "LAK": "0.063 0.053 0.012", "HSE06": "0.076 0.050 0.015"}, "isotropic_coupling_MHz": {"r²SCAN": 1914, "LAK": 1812, "HSE06": 2139}, "principal_values_MHz": {"r²SCAN": [1855, 1860, 2028], "LAK": [1747, 1753, 1936], "HSE06": [2073, 2078, 2266]}}, {"nucleus": "¹⁷O of atom 93", "neighbours_(and_how_many_O_each_metal_has)": "Ga at 1.86 Å (4 O), In at 2.13 Å (4 O), In at 2.24 Å (6 O)", "from_the_defect_Å": 2.14, "in_the_perfect_film": "Ga at 1.89 Å (4 O), Zn at 1.97 Å (4 O), In at 2.04 Å (5 O), In at 2.30 Å (6 O)", "moved_from_there_Å": 1.1, "spin_in_s,_p_and_d": {"r²SCAN": "0.007 0.089 0.000", "LAK": "0.007 0.089 0.000", "HSE06": "0.008 0.091 0.000"}, "isotropic_coupling_MHz": {"r²SCAN": -66, "LAK": -69, "HSE06": -70}, "principal_values_MHz": {"r²SCAN": [-48, -49, -101], "LAK": [-52, -53, -101], "HSE06": [-52, -52, -107]}}, {"nucleus": "¹⁷O of atom 119", "neighbours_(and_how_many_O_each_metal_has)": "Ga at 1.83 Å (4 O), Zn at 1.97 Å (4 O), In at 2.16 Å (4 O)", "from_the_defect_Å": 4.45, "in_the_perfect_film": "Ga at 1.83 Å (4 O), Zn at 2.01 Å (4 O), In at 2.19 Å (5 O)", "moved_from_there_Å": 0.2, "spin_in_s,_p_and_d": {"r²SCAN": "0.009 0.056 0.000", "LAK": "0.009 0.060 0.000", "HSE06": "0.010 0.054 0.000"}, "isotropic_coupling_MHz": {"r²SCAN": -80, "LAK": -81, "HSE06": -84}, "principal_values_MHz": {"r²SCAN": [-68, -69, -101], "LAK": [-70, -71, -102], "HSE06": [-73, -73, -106]}}, {"nucleus": "⁶⁷Zn of atom 57", "neighbours": "O at 1.94, 1.97, 2.01 and 2.02 Å; nearest metal Ga at 3.17 Å", "from_the_defect_Å": 5.7, "in_the_perfect_film": "O at 1.94, 2.01, 2.03 and 2.05 Å; nearest metal Ga at 3.13 Å", "moved_from_there_Å": 0.1, "spin_in_s,_p_and_d": {"r²SCAN": "0.004 0.002 0.002", "LAK": "0.003 0.002 0.002", "HSE06": "0.003 0.002 0.001"}, "isotropic_coupling_MHz": {"r²SCAN": 16.0, "LAK": 14.2, "HSE06": 14.3}, "principal_values_MHz": {"r²SCAN": [15.1, 15.4, 17.4], "LAK": [13.3, 13.6, 15.6], "HSE06": [13.6, 13.8, 15.6]}}, {"nucleus": "⁶⁹Ga of atom 17", "neighbours": "O at 1.83, 1.84, 1.85 and 1.89 Å; nearest metal Ga at 3.12 Å", "from_the_defect_Å": 6.7, "in_the_perfect_film": "O at 1.80, 1.81, 1.84 and 1.89 Å; nearest metal Ga at 3.04 Å", "moved_from_there_Å": 0.27, "spin_in_s,_p_and_d": {"r²SCAN": "0.003 0.002 0.000", "LAK": "0.003 0.002 0.000", "HSE06": "0.002 0.002 0.000"}, "isotropic_coupling_MHz": {"r²SCAN": 59.2, "LAK": 51.7, "HSE06": 47.7}, "principal_values_MHz": {"r²SCAN": [57.8, 58.0, 61.8], "LAK": [50.2, 50.4, 54.4], "HSE06": [46.3, 46.5, 50.3]}}], "ESR_pattern's_standard_deviation_mT": {"whole": {"r²SCAN": 196.7, "LAK": 186.2, "HSE06": 219.7}, "without_the_nucleus_that_adds_most": {"r²SCAN": 7.0, "LAK": 4.9, "HSE06": 4.9}}, "run_times": ["r²SCAN single point with spin, and hyperfine couplings, in VASP (168 atoms): 2,630 s on 16 vCPUs (AMD EPYC).", "LAK single point with spin, and hyperfine couplings, in VASP (168 atoms): 2,037 s on 16 vCPUs (AMD EPYC).", "HSE06 single point with spin, and hyperfine couplings, in VASP (168 atoms): 3,977 s on 32 vCPUs (AMD EPYC)."]}